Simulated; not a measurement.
{"formula": "YAcBi2O6", "space_group": "R3", "property": "refractive index and optical absorption", "method": {"name": "r²SCAN by independent particles, moved to HSE06's gap, without excitons, local fields, phonons or spin–orbit coupling", "program": "dft", "known_error": "In our tests on 54 crystals with direct gaps over 1.2 eV, it missed the refractive index measured below the gap by 3% on average, while Abbe numbers were about a quarter too high, and absorption near the edge was often only half the measured."}, "notes": ["If p, d or f levels of Bi form a band edge, spin–orbit coupling mixes them, which can brighten a weak or forbidden transition, though not one that parity forbids.", "The onsets share the error of HSE06's gap. In our tests on 56 compounds of Tl, Pb or Bi, HSE06 without spin–orbit coupling missed the measured gap by 0.5 eV on average, and was usually too wide.", "Coordinates of k are in the reciprocal axes of the conventional cell.", "The remaining notes are on the crystal's structure and ground state.", "With spin–orbit coupling a gap in r²SCAN is usually too narrow, so it needn't be nearer the real one than the gap without."], "caution": "Some of these results are doubtful; see the notes after them.", "values": {"refractive_index_at_long_wavelengths": 2.2, "electronic_permittivity": 4.85, "refractive_index_at_589_nm": 2.28, "refractive_index_at_589_nm_by_polarisation": {"across c": 2.29, "along c": 2.27}, "birefringence_at_long_wavelengths": 0.017, "birefringence_at_589_nm": 0.023, "abbe_number": 21, "onset_of_direct_absorption_at_1_per_μm_eV": 4.34, "onset_above_band_gap_eV": 0.11, "onset_of_direct_absorption_at_10_per_μm_eV": 4.43, "direct_absorption_at_589_nm_per_μm": 0, "efficiency_of_an_ideal_solar_cell_0.5_μm_thick_by_direct_absorption_percent": 0.0}, "structure": {"cell": {"a": 6.263, "c": 14.949}, "sites": [["Y", "3a", 0, 0, 0], ["Bi", "3a", 0, 0, 0.214], ["Bi", "3a", 0, 0, 0.7111], ["Ac", "3a", 0, 0, 0.4855], ["O", "9b", 0.0392, 0.2933, 0.6159], ["O", "9b", 0.0778, 0.6688, 0.7811]], "relaxed_in": "r²SCAN", "starting_structure": "a calculated one from the Alexandria database"}, "ground_state": {"method": "r²SCAN", "program": "dft", "energy_above_hull_meV_per_atom": 109, "magnetic_order": "none"}, "notes_on_the_results": {"notes": ["Every transition is moved up by 0.67 eV, which makes the least direct gap 4.34 eV, as in HSE06. The band gap in HSE06 is 4.22 eV, and without phonons nothing is absorbed between the two.", "The transition across r²SCAN's least direct gap, at a point near k = (0.14, 0.38, 0.9), is weak: its Kane energy 2|p|²/m is 0.89 eV, as a mean over polarisations (1.3 across c and 0.08 along c). The first transition at that point whose mean Kane energy is 1 eV or more lies 0.36 eV higher. But absorption is strong just above that gap, so the transition across the least direct gap doesn't describe the edge.", "The polarisations' onsets lie close together: their spread, from where one reaches 1 per μm to where all do, is 0.03 eV.", "Up to 11 eV, the mean ε₂, smoothed by 0.1 eV, has peaks of 6.0 at 5.2 eV, 6.8 at 6.2 eV, 5.7 at 7.6 eV and 5.1 at 8.5 eV.", "Spin–orbit coupling, which is left out, narrows the least direct gap by 0.55 eV, and may move the onsets by as much.", "The remaining notes are on the crystal's structure and ground state.", "Without spin–orbit coupling, a wide gap in r²SCAN of an oxide of Bi is typically within about 10% of the measured edge of absorption."]}, "run_times": {"this_property": ["HSE06 single point with band energies (10 atoms, 3×3×3 k-mesh, bands at 5 k-points): 28 s on 16 vCPUs (Intel Xeon).", "r²SCAN single point with independent-particle optics, 2 runs (10 atoms, 98 k-points): 30 s (1 k-point for the optics, 37 empty bands) and 9.0 min (52 empty bands, k·p interpolation between the k-points) on 4 vCPUs (Intel Xeon).", "Together these used 45 vCPU-minutes."]}}